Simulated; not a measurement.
{"formula": "YAgSi", "space_group": "P-62m", "property": "surface energy and work function", "of": {"face": "(1 1 -2 1)", "terminations": ["AgSi, with Y at 0.45 Å beneath it as cut", "2 Si, with 2 Y at 0.22 Å beneath it as cut"]}, "method": {"name": "r²SCAN on a slab", "program": "dft", "known_error": "In our r²SCAN tests, work functions were 0.2 eV too low on average and up to 0.7 (37 faces of 16 crystals), and five elements' mean surface energies within 21% of measurement; compounds' are untested."}, "notes": ["The surface stress is rough: in our test on one face of a metal, it went from 0.8 to 1.9 N/m with the mesh and the thickness.", "The cut breaks 13.5 Y–Ag (3.14 to 3.31 Å), 10.5 Y–Si (2.94 to 2.98 Å), 7.5 Ag–Si (2.69 to 2.74 Å), 6.0 Y–Y (3.66 Å) and 3.0 Ag–Ag (3.05 Å) bonds per nm², for the two new faces together.", "The slab's two sides differ, so its energy and stress are their means, and any pair of numbers is in the order of the terminations.", "The slab is bare and stoichiometric. A learned potential (PET-OMat) chose its cut and starting positions, from which r²SCAN relaxed it, with its middle held. A reconstruction may have been missed, and no other thickness was tried."], "structure": {"cell": {"a": 7.041, "c": 4.191}, "sites": [["Y", "3f", 0.4173, 0, 0], ["Ag", "3g", 0.7503, 0, 0.5], ["Si", "1a", 0, 0, 0], ["Si", "2d", "1/3", "2/3", 0.5]], "relaxed_in": "r²SCAN", "starting_structure": "a calculated one from the Materials Project", "slab": {"atoms": 36, "thickness_A": 10.8, "surface_cell": {"a": 8.19, "b": 8.19, "gamma": 96.2}}}, "values": {"mean_surface_energy_J_per_m2": 1.28, "work_function_eV": [3.74, 3.96], "mean_tensile_surface_stress_averaged_over_directions_N_per_m": 1.0, "outer_atoms_move_out_from_slab_middle_A": [{"Ag": -0.21, "Si": -0.1}, {"Si": -0.01}]}, "ground_state": {"method": "r²SCAN", "program": "dft", "energy_above_hull_meV_per_atom": 0, "magnetic_order": "none"}, "run_times": {"this_property": ["The learned potential PET-OMat, first guess at the structure, which DFT may not use (9 atoms): 9 s on 4 vCPUs (AMD EPYC).", "The learned potential PET-OMat, screening and relaxations of candidate slabs, 3 runs (at most 112 atoms): from 22 s (1 face) to 3.6 min (11 faces) on 16 vCPUs (AMD EPYC), summing to 4.7 min.", "r²SCAN relaxation in a fixed cell, 5 runs (cell with vacuum): from 33 s (27 atoms, 36 k-points, 5 steps) to 3.0 min (54 atoms, 30 k-points, 5 steps) on 16 vCPUs (AMD EPYC), summing to 8.3 min.", "r²SCAN single point, 6 runs: from 25 s (27 atoms, 64 k-points, cell with vacuum) to 3.5 min (54 atoms, 56 k-points, cell with vacuum) on 16 vCPUs (AMD EPYC), summing to 9.3 min.", "r²SCAN single point, 3 runs (9 atoms): from 23 s (1,024 k-points) to 1.9 min (1,225 k-points) on 4 vCPUs (AMD EPYC), summing to 3.5 min.", "Together these used 6.2 vCPU-hours.", "These runs were for 5 cuts of its faces together."]}}